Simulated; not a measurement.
{"step": "C6H6* + O* → cyclo[CCHCHCHCHCH]* + OH*", "abbreviations": {"C6H6": "benzene, C6H6"}, "face": "Rh(111)", "about": "Part of a network of reactions for the thermal atomic layer deposition of Rh on itself. The slab was cut from the crystal at rev-vdW-DF2's lattice (a = 3.811 Å), and is 6.6 Å thick, with its lowest 50% of atoms held. In rev-vdW-DF2's tests of this slab with Cl, CO and an adatom, a finer k-mesh than the energies' moved an energy of adsorption by up to 0.01 eV (0.6%), a wider cell (where the site was the same) by 0.04 eV (2.1%), and more held layers by 0.06 eV (3.0%), where the percentages are of those energies' mean size. The clean slab has no moment in rev-vdW-DF2, but r²SCAN+rVV10 has a magnetic state that is 3 meV an atom lower, which isn't used.", "method": "Plane-wave PAW DFT in our DFT code. rev-vdW-DF2 made the structures and vibrations, from starts that learned potentials proposed, and r²SCAN+rVV10, optB88-vdW and RPBE are single points on those structures. optB88-vdW is close kin to rev-vdW-DF2, so their agreement shows little, and RPBE has no dispersion, so it binds large fragments too weakly. A star marks what is adsorbed. Each fragment is alone in its cell on a clean face, where a film that grows is crowded and rough. Energies are electronic, with no zero-point energy unless they say so. The slab is Rh64, with its lowest 32 atoms held, in a cell of 1.01 nm² by 22.5 Å, with a dipole correction. Its k-mesh is 2×2 shifted for structures and 3×3 shifted for energies, which are extrapolated from a Gaussian smearing of 0.2 eV. Each energy had a search for lower electronic states. rev-vdW-DF2's also tested for a magnet, and the other methods have spin only where it found one. Wavenumbers are with the slab held still, so by the reduced mass the stretch of a bond to one of its atoms is too low, by up to about half where that atom is much the lighter. Reactants and products are each at their lowest found, and apart, from runs that aren't among those timed here. Atoms count as bonded within 1.22 times the sum of their covalent radii plus 0.1 Å, and hollows of different stacking aren't told apart.", "search": "The learned potential PET-MAD began 18 scans and 40 guesses with the bonds half made, and refined the lowest, which it also tried at 24 other places. Another learned potential climbed from 32 copies of the lowest tops. DFT tried 4 of the lowest paths, and a lower one may exist. Moves between sites and conformers are taken to be faster than the step. One calculator jumped between all these structures, which is the likely cause of any warning on its trajectory's energy.", "known_errors": ["Against 15 barriers of small molecules on Ru, Rh, Ir and NiAl, derived from measurements (three are those of functionals that match molecular beams, one of them RPBE), the mean absolute error was 0.41 eV (46% of the mean size) in rev-vdW-DF2, 0.50 (55%) in r²SCAN+rVV10, 0.35 (39%) in optB88-vdW and 0.16 (18%) in RPBE. On average rev-vdW-DF2 put the 7 from the gas 0.56 eV (77%) too low, the 5 splittings on the surface 0.29 eV (31%) too low and the 3 recombinations 0.28 eV (22%) too high. In rev-vdW-DF2, 29 differences between them of over 0.2 eV (0.87 on average) were 58% off, and 86% had the right sign. So rev-vdW-DF2 missed our pass mark (0.2 eV and 25%, with differences under 50% off and 85% right in sign). RPBE met it. Trends between faces are barely tested. No measured case had a halogen, a precursor or a large ligand, or was on Mo or a silicide.", "A random 162 steps were searched again on PET-MAD alone, about three times as hard and from another seed. In rev-vdW-DF2 its top was over 0.1 eV lower (about 14% of a typical barrier) in 24, and that much higher in 11. Only 10 of the lower ones were converged saddles that lead to the products, and those were at most 0.5 eV lower.", "As a test of the program alone, VASP made r²SCAN+rVV10 single points on the same structures for 1099 steps of smaller fragments without spin. Its barriers differed from our DFT code's by a mean 0.004 eV (0.6% of their mean size), and by at most 0.03."], "outcome": "The top is a saddle that was converged on DFT's forces, with a negative curvature along its mode. DFT relaxations from its two sides gave the structures before and after it. Those could stop at 0.05 eV/Å, so either may be a shelf and no true minimum.", "top_above_the_reactants_eV": {"rev-vdW-DF2": 1.74, "r²SCAN+rVV10": 1.81, "optB88-vdW": 1.8, "RPBE": 1.8, "range": "0.07 eV, 4% of their mean size (0.07 eV without RPBE)"}, "reaction_energy_eV": {"rev-vdW-DF2": 0.92, "r²SCAN+rVV10": 0.85, "optB88-vdW": 0.98, "RPBE": 1.0, "range": "0.15 eV, 16% of their mean size (0.13 eV without RPBE)", "signs": "agree"}, "rates": {"about": "By transition-state theory, at kT/h over the highest in free energy of the top and the two sides, with no tunnelling, diffusion or count of equivalent paths. Where two fragments meet, a constant is per site, and is to be multiplied by both coverages. The adsorbate's atoms vibrate harmonically on a rigid slab, with imaginary modes and those under 50 cm⁻¹ raised to that, which understates the entropy of what is loosely bound.", "°C": [200, 300, 400], "forward": {"rev-vdW-DF2_zero_point_change_to_the_top_eV": -0.16, "rev-vdW-DF2_prefactor_over_the_top_at_300_°C_per_s": "1.6e+13", "log10_rate_constant_per_s": {"rev-vdW-DF2": [-3.6, -0.6, 1.5], "r²SCAN+rVV10": [-4.4, -1.3, 1.0], "optB88-vdW": [-4.3, -1.2, 1.0], "RPBE": [-4.3, -1.2, 1.0], "range": [0.8, 0.7, 0.5], "range_without_RPBE": [0.8, 0.7, 0.5]}}, "backward": {"rev-vdW-DF2_zero_point_change_to_the_top_eV": -0.1, "rev-vdW-DF2_prefactor_over_the_top_at_300_°C_per_s": "4.4e+12", "log10_rate_constant_per_s": {"rev-vdW-DF2": [5.1, 6.4, 7.3], "r²SCAN+rVV10": [3.5, 5.1, 6.3], "optB88-vdW": [5.0, 6.3, 7.3], "RPBE": [5.2, 6.5, 7.4], "range": [1.7, 1.4, 1.1], "range_without_RPBE": [1.6, 1.3, 1.0]}}}, "in_rev-vdW-DF2": {"apart": {"C6H6*": "C to 1 Rh (×6)", "O*": "O to 3 Rh", "cyclo[CCHCHCHCHCH]*": "C to 3 Rh; C to 1 Rh (×5)", "OH*": "O to 3 Rh"}, "along_the_path": {"before": {"eV_against_the_top_on_the_structures_mesh": -1.55, "parting_C3–H4_Å": 1.1, "forming_H4–O13_Å": 2.45, "bonded": "C to 1 Rh (×6); O to 3 Rh"}, "top": {"eV_against_the_top_on_the_structures_mesh": 0.0, "parting_C3–H4_Å": 1.45, "forming_H4–O13_Å": 1.25, "bonded": "C to 1 Rh (×5); C to 2 Rh; O to 2 Rh"}, "after": {"eV_against_the_top_on_the_structures_mesh": -0.69, "parting_C3–H4_Å": 2.5, "forming_H4–O13_Å": 0.98, "bonded": "C to 1 Rh (×5); C to 3 Rh; O to 2 Rh"}}, "at_the_top": {"bonds_to_the_slab_Å": {"C1–Rh(s)": [2.17], "C3–Rh(s)": [2.2, 2.49], "C5–Rh(s)": [2.1], "C7–Rh(s)": [2.34], "C9–Rh(s)": [2.16], "C11–Rh(s)": [2.21], "O13–Rh(s)": [2.03, 2.04]}, "own_bonds_Å": {"C1–C3": 1.46, "C3–C5": 1.46, "C5–C7": 1.43, "C7–C9": 1.45, "C1–C11": 1.43, "C9–C11": 1.46, "H4–O13": 1.25}, "bader_charge_e": -0.8, "bader_charges_e": {"C1": -0.07, "C3": -0.27, "C5": -0.08, "C7": -0.08, "C9": -0.07, "C11": -0.08, "O13": -0.87}, "work_function_eV": {"clean": 5.43, "with_it": 4.67}, "d_band_centre_of_the_bonded_atoms_when_clean_eV": -1.77, "largest_move_of_a_slab_atom_Å": 0.16, "wavenumbers_cm-1": "1663i 102 111 145 279 292 317 338 361 460 468 492 554 568 625 761 810 817 860 878 890 932 955 957 1102 1103 1180 1222 1291 1314 1351 1355 1374 1408 3020 3031 3032 3046 3056", "structure_Å": "C1 0.00 0.00 2.15; H2 0.98 -0.37 2.48; C3 -0.15 1.44 1.92; H4 0.65 2.64 1.91; C5 -1.49 1.97 2.16; H6 -1.60 3.02 2.47; C7 -2.63 1.11 2.20; H8 -3.59 1.53 2.50; C9 -2.50 -0.34 2.17; H10 -3.28 -0.92 2.67; C11 -1.14 -0.87 2.21; H12 -1.01 -1.88 2.60; O13 0.89 3.83 1.60; Rh(s) -0.39 -0.71 0.14; Rh(s) 0.93 1.63 0.02; Rh(s) -1.82 1.75 0.10; Rh(s) -3.11 -0.65 0.11; Rh(s) -0.40 4.09 0.05; Rh(s) 2.27 4.03 0.10"}}, "run_times": ["a search for a fragment's poses with the learned potential PET-MAD (76 atoms): 864 s on 16 vCPUs (AMD EPYC).", "a search for a step's saddles with the learned potential PET-MAD (77 atoms): 795 s on 16 vCPUs (AMD EPYC).", "rev-vdW-DF2 search for a saddle and its ends in our DFT code, with the learned potential PET-MAD choosing the steps, 2 runs (77 atoms): 382 to 743 s each on 16 vCPUs (AMD EPYC).", "rev-vdW-DF2 relaxation of a slab in our DFT code (64 atoms): 27 s on 16 vCPUs (AMD EPYC).", "rev-vdW-DF2 single point on a slab in our DFT code, with a search for lower electronic states, 3 runs (64 to 77 atoms): 21 to 406 s each on 16 vCPUs (AMD EPYC).", "r²SCAN+rVV10 single point on a slab in our DFT code, with a search for lower electronic states, 2 runs (64 to 77 atoms): 103 to 540 s each on 16 vCPUs (AMD EPYC, Intel Xeon).", "optB88-vdW single point on a slab in our DFT code, with a search for lower electronic states, 2 runs (64 to 77 atoms): 43 to 88 s each on 16 vCPUs (AMD EPYC, Intel Xeon).", "RPBE single point on a slab in our DFT code, with a search for lower electronic states, 2 runs (64 to 77 atoms): 26 to 70 s each on 16 vCPUs (AMD EPYC, Intel Xeon).", "searches for saddles and their ends with a learned potential, and not DFT (77 atoms): 5 s on one shared H100.", "rev-vdW-DF2 force constants of an adsorbate by finite differences in our DFT code, 3 runs (77 atoms): 389 to 1,058 s each on 16 vCPUs (AMD EPYC, Intel Xeon)."]}